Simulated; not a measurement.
{"formula": "MnPtF6", "space_group": "R-3", "property": "lattice thermal conductivity", "of": {"temperature_K": 300}, "method": {"name": "the phonons' Boltzmann equation with three-phonon, four-phonon and isotope scattering but none by spins, and wave-like tunnelling between branches, on forces from r²SCAN+U", "program": "The DFT code, phono3py 4.13 and FourPhonon 1.3, with our own scripts for the force constants", "known_error": "In our test of r²SCAN near 300 K on 44 crystals that are bonded in three dimensions, it lay typically 13% above single crystals' measured values and 50% above polycrystals', and one in ten was off by a factor of 2. None of those was a metal or a magnet, or held hydrogen."}, "notes": ["The conductivity is a mean over directions, for the perfect lattice as it is at 0 K, whether or not that survives to this temperature.", "The force constants were fitted to the forces in 84 randomly displaced supercells, with Born charges found by perturbation theory with PBEsol+U, on the crystal as relaxed in that, with a U of 3.9 eV on Mn.", "The strongest bonds set the cubic forces' share, which says little of a loosely held atom.", "The carriers' medians are weighted by the heat that each mode carries, and that of the free path needn't be the product of the other two. These medians follow whichever modes still carry the heat, so more scattering can raise them.", "Branches are counted from the lowest at each wavevector.", "The phonons' mesh has 1,089 wavevectors, and a listed mode's share of the heat is that of all its equivalent wavevectors together. The modes nearest Γ also stand for the longer waves that the mesh misses, so their shares, and those of the lowest frequencies, depend on the mesh.", "Tunnelling between branches is in the conductivity, and is left out of the shares of the heat and of the medians.", "The grains' walls are taken to scatter every phonon. The values by axis within one grain have the bulk crystal's tunnelling.", "The heat capacity and the diffusivity too are the vibrations' alone.", "Wavevectors q are in the reciprocal axes of the conventional cell.", "The values leave out spin–orbit coupling.", "The remaining notes are on the crystal's structure and ground state.", "In our tests on five chlorides and bromides, the gap in r²SCAN with a U was up to 1.5 eV too narrow. We have tested no fluoride, whose gap may be several eV too narrow.", "r²SCAN+U can choose the wrong magnetic order, or give one to a crystal that really has none."], "values": {"conductivity_W_per_m_K": 6.4, "conductivity_by_axis_W_per_m_K": {"a": 5.5, "b": 5.5, "c": 8.2}, "isotopically_pure_conductivity_W_per_m_K": 6.4, "conductivity_in_100_nm_grains_W_per_m_K": 4.9, "conductivity_by_axis_within_one_100_nm_grain_W_per_m_K": {"a": 4.3, "b": 4.3, "c": 6.2}, "frequency_below_which_heat_is_carried_in_100_nm_grains_cm-1": {"50%": 59, "90%": 162}, "percent_of_heat_by_the_lowest_three_branches_in_100_nm_grains": 82, "lattice_thermal_diffusivity_mm2_per_s": 2.5, "isochoric_heat_capacity_MJ_per_m3_K": 2.6, "heat_carriers": {"median_free_path_nm": 22, "median_speed_km_per_s": 2.6, "median_lifetime_ps": 8.3, "percent_of_heat_capacity_that_carries_half_the_heat": 2.5}, "frequency_below_which_heat_is_carried_cm-1": {"50%": 51, "90%": 126}, "percent_of_heat_by_frequency_cm-1": {"0 to 25": 18, "25 to 50": 32, "50 to 75": 28, "75 to 100": 10, "100 to 125": 3, "125 to 150": 2, "150 to 175": 2, "175 to 200": 1, "200 to 225": 1, "225 to 250": 1, "over 250": 4}, "percent_of_heat_by_branch": {"1": 34, "2": 32, "3": 20, "4": 2, "5": 1, "6": 3, "7 to 24": 8}, "modes_that_carry_the_most_heat": [{"branch": 1, "at": "q = (1/11, 0, 0)", "equivalent_wavevectors": 6, "frequency_cm-1": 13, "speed_km_per_s": 3.2, "lifetime_ps": 62, "percent_of_heat": 3.8}, {"branch": 2, "at": "q = (1/11, 0, 0)", "equivalent_wavevectors": 6, "frequency_cm-1": 15, "speed_km_per_s": 3.5, "lifetime_ps": 51, "percent_of_heat": 3.8}, {"branch": 3, "at": "q = (1/11, 0, 0)", "equivalent_wavevectors": 6, "frequency_cm-1": 23, "speed_km_per_s": 4.0, "lifetime_ps": 22, "percent_of_heat": 2.2}, {"branch": 2, "at": "q = (0, 1/11, 1/3)", "equivalent_wavevectors": 6, "frequency_cm-1": 19, "speed_km_per_s": 2.8, "lifetime_ps": 45, "percent_of_heat": 2.0}, {"branch": 3, "at": "q = (1/11, 0, 1/3)", "equivalent_wavevectors": 6, "frequency_cm-1": 37, "speed_km_per_s": 3.7, "lifetime_ps": 15, "percent_of_heat": 1.2}, {"branch": 1, "at": "q = (0, 1/11, 1/3)", "equivalent_wavevectors": 6, "frequency_cm-1": 16, "speed_km_per_s": 2.0, "lifetime_ps": 49, "percent_of_heat": 1.2}, {"branch": 3, "at": "q = (0, 0, 1/3)", "equivalent_wavevectors": 2, "frequency_cm-1": 28, "speed_km_per_s": 3.6, "lifetime_ps": 31, "percent_of_heat": 1.0}, {"branch": 2, "at": "q = (2/11, 0, 0)", "equivalent_wavevectors": 6, "frequency_cm-1": 30, "speed_km_per_s": 3.5, "lifetime_ps": 17, "percent_of_heat": 0.9}], "heat_capacity_weighted_anharmonic_linewidth_percent_of_frequency": 3.0, "cubic_forces_at_classical_thermal_displacements_percent_of_harmonic": 18, "four_phonon_percent_of_heat_carrying_phonons_scattering": 12, "tunnelling_percent_of_conductivity": 5}, "structure": {"cell": {"a": 5.083, "c": 14.201}, "sites": [["Mn", "3a", 0, 0, 0], ["Pt", "3b", 0, 0, 0.5], ["F", "18f", 0.0152, 0.3641, 0.2472]], "relaxed_in": "r²SCAN+U (U = 1.7 eV on Mn)", "starting_structure": "a measured one from the Crystallography Open Database"}, "ground_state": {"method": "r²SCAN+U", "program": "dft", "energy_above_hull_meV_per_atom": 0, "magnetic_order": "antiferromagnetic"}, "notes_on_the_results": {"notes": ["The forces are those of the antiferromagnetic state that was calculated, at 0 K. Its spins then have less symmetry than the crystal, so the fit averages the force constants over their domains, and misses the harmonic forces by 0.8%. Heat that the spins carry is left out, and so is their scattering of phonons. That scattering would lower the lattice's part, above all where the spins are disordered. In our test at 300 K, MnF₂, MnO and MnTe, and NiO and Fe₂O₃ with a U, came out at 0.7 to 1.4 times their measured conductivities, but Cr₂O₃ at 3.4 times.", "The conductivity would be 14% higher without four-phonon scattering, and 2% lower in the relaxation-time approximation.", "Our own correction for the longest sound waves, which phono3py's mesh samples poorly, gives 8% of the conductivity.", "Tunnelling isn't calculated again for the mean values without four-phonon scattering, with one isotope of each element and in grains, but is held at 0.33 W/(m K).", "By the fitted force constants, the lowest optical mode at Γ is 123 cm⁻¹, with 100% of its kinetic energy on F; and the lowest mode of the waves that double the cell, at q = (0, 1/2, 1), is 51 cm⁻¹, moving the atoms mostly perpendicular to c, with 58% of its kinetic energy on Pt, 28% on F and 14% on Mn.", "A separate calculation of its harmonic spectrum, by frozen waves, found no imaginary mode at its own wavevectors."]}, "run_times": {"this_property": ["Drawing of randomly displaced supercells: 2 s on 4 vCPUs (AMD EPYC).", "r²SCAN+U single point, 88 runs (spin-polarised): from 10 s (48 atoms, 6 k-points) to 69 s (80 atoms, 4 k-points) on 16 vCPUs (AMD EPYC), summing to 38 min.", "PBEsol+U single point (16 atoms, 48 k-points, spin-polarised): 13 s on 4 vCPUs (AMD EPYC).", "PBEsol+U single point (16 atoms, 196 k-points, spin-polarised): 16 s on 16 vCPUs (AMD EPYC).", "PBEsol+U relaxation (16 atoms, 48 k-points, spin-polarised, 7 steps): 14 s on 16 vCPUs (AMD EPYC).", "PBEsol+U single point with band energies, 2 runs (16 atoms, 196 k-points, spin-polarised): 18 s (bands at 66 k-points) and 25 s (bands at 133 k-points) on 16 vCPUs (AMD EPYC).", "PBEsol+U DFPT permittivity and Born charges with their ground state (16 atoms, 80 k-points, 96-point k-mesh for the field's response in a reduced basis, spin-polarised): 2.8 min on 16 vCPUs (AMD EPYC).", "phono3py and FourPhonon, phonon Boltzmann transport with three-phonon scattering and randomly sampled four-phonon processes, after a fit of force constants to given forces (8 atoms, 1,089 three-phonon q-points): 2.5 min on 16 vCPUs (Intel Xeon).", "Together these used 12 vCPU-hours."]}}